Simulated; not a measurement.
{"formula": "Cu2InS3", "space_group": "Fdd2", "property": "band gap", "method": {"name": "HSE06, without phonons or spin–orbit coupling, but for the values that name the coupling", "program": "dft", "known_error": "In our tests HSE06 closed several narrow gaps, of up to 0.3 eV, and an optical one of 0.75 eV. A zero can also be false where the real crystal has a lower symmetry."}, "notes": ["The calculation keeps the crystal's symmetry, so it could miss a gap that needs orbitals or charges to order, or atoms to pair."], "structure": {"cell": {"a": 7.653, "b": 22.876, "c": 10.855}, "sites": [["Cu", "8a", 0, 0, 0], ["Cu", "8a", 0, 0, 0.496], ["Cu", "16b", 0.0043, 0.1642, 0.4921], ["In", "16b", 0.0094, 0.3282, 0.4941], ["S", "16b", 0, 0.2413, 0.3603], ["S", "16b", 0.0121, 0.0799, 0.8706], ["S", "16b", 0.0207, 0.4181, 0.8775]], "relaxed_in": "r²SCAN", "starting_structure": "a calculated one from the Alexandria database"}, "values": {"band_gap_eV": 0.0, "band_gap_with_spin_orbit_eV": 0.0}, "ground_state": {"method": "r²SCAN", "program": "dft", "energy_above_hull_meV_per_atom": 0, "band_gap_eV": 0.0, "magnetic_order": "none"}, "notes_on_the_results": {"notes": ["When HSE06 is made self-consistent with spin–orbit coupling, there is still no gap."]}, "run_times": {"this_property": ["HSE06 single point with band energies (24 atoms, 32 k-points, bands at 7 k-points): 2.3 min on 16 vCPUs (Intel Xeon 6975P-C).", "HSE06 single point (24 atoms, 32 k-points): 68 s on 16 vCPUs (Intel Xeon).", "r²SCAN+SOC single point with band energies (24 atoms, 75 k-points, with a search for the band edges over many further k-points): 1.9 min on 16 vCPUs (AMD EPYC).", "HSE06+SOC single point with band energies (24 atoms, 32 k-points, bands at 1 k-point): 21 min on 8 vCPUs (AMD EPYC).", "Together these used 4.2 vCPU-hours."]}}